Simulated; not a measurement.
{"formula": "HfV2Se6", "space_group": "C2/m", "property": "magnetocrystalline anisotropy and orbital moments", "method": {"name": "r²SCAN with spin–orbit coupling, in the projected form, by second variation, summed by tetrahedra", "program": "dft", "known_error": "On 20 ferromagnetic metals in our tests, given their measured structures and orders, it had the measured easy direction for 16 and the anisotropy constant within a factor of two for 10, but another order can reverse its sign. r²SCAN has no unique form for spins that can tilt. On 60 random magnets with small cells, in the DFT code but with smearing, older PAW data and coarser k-meshes, the spin–orbit part in its multicollinear form, which we trust less, differed from the projected form's by a median of 21%, and had the other sign for 6. In the projected form, second variation came within 10% of self-consistent runs for 56 of the 58 of those that had both."}, "notes": ["These values belong to the calculated collinear order, which may well not be the real one, and another order would have others.", "The anisotropy is for 0 K, and includes the dipolar energy. We haven't tested the orbital moments against measurements.", "An element's sites are numbered as they come in the structure.", "The remaining notes are on the crystal's structure and ground state.", "Without a U, r²SCAN+rVV10 can turn an insulating sulfide or selenide with moments into a metal, as r²SCAN did GaV₄S₈ in our tests, though most such metals had no gap in HSE06 either.", "r²SCAN+rVV10 can give a metal moments that are too large, or that the real one lacks, and can choose the wrong order."], "caution": "Some of these results are doubtful; see the notes after them.", "values": {"anisotropy_constant_MJ_per_m3": 0.052, "anisotropy_energy_meV_per_magnetic_atom": 0.033, "easy_axis": "b", "hard_axis": "[−0.64 0 1]", "direction_is_clear_of_the_k_point_error": false, "spin_magnetisation_T": 0.13, "orbital_moments_μB": {"spins along b": {"Hf": 0.0, "V": -0.015, "Se1": 0.011, "Se2": 0.008, "Se3": 0.007}, "spins along [0.40 0 1]": {"Hf": -0.007, "V": -0.021, "Se1": 0.01, "Se2": 0.009, "Se3": 0.008}}}, "structure": {"cell": {"a": 16.188, "b": 3.511, "c": 7.558, "beta": 108.64}, "sites": [["Hf", "2a", 0, 0, 0], ["V", "4i", 0.3246, 0, 0.6554], ["Se", "4i", 0.1726, 0, 0.1024], ["Se", "4i", 0.1662, 0, 0.5768], ["Se", "4i", 0.4947, 0, 0.7394]], "relaxed_in": "r²SCAN+rVV10", "starting_structure": "a calculated one from the Alexandria database"}, "ground_state": {"method": "r²SCAN+rVV10", "program": "dft", "energy_above_hull_meV_per_atom": 50, "magnetic_order": "ferromagnetic", "kind_of_order_is_decided_in_this_method": false}, "notes_on_the_results": {"notes": ["Spin–orbit coupling is added to the collinear state by second variation. In r²SCAN the spin moments within atomic spheres are V 1.29, Se1 −0.11, Se2 −0.13, Se3 −0.06 μB.", "The easiest direction comes out as b. Spins along [0.40 0 1] cost 0.033 meV per magnetic atom more, and along [−0.64 0 1], the hardest, 0.453. The barrier between the first two is K = 0.052 MJ/m³, to within about 0.060 from the k-points and how they are summed. K is too near its error, so which direction is easier isn't settled.", "In meV per magnetic atom, the energy along [0.40 0 1] less that along b is made of −0.0004 from spin–orbit coupling in second variation with smearing, +0.0303 from removing the smearing and +0.0029 from the dipolar fields between the atoms (without a sample's shape). Half the change in each element's spin–orbit energy is Hf +0.0324, V −0.0317, Se +0.0126. That splits what two elements cause together equally between them, and would add up to the first part if second order were exact. Here the shares add up to +0.0132, which is far from it, so they are at best a rough guide to which element causes the anisotropy.", "Orbital moments are means over a site's atoms, projected on orthogonalised (Löwdin) atomic orbitals, in second variation, and positive where parallel to the atom's spin.", "The anisotropy field 2|K|/M would be 1.01 T and the hardness 1.98, but no field, magnetic hardness or energy product is given as a value, since K's sign isn't settled.", "The elements' parts nearly cancel, so second variation may be far off a self-consistent result.", "The dipolar part is summed over the spin density of the run without spin–orbit coupling. It leaves out each atom's field on itself, taking an atom to be all the points that lie nearest to it. With touching spheres as the atoms, it would be +0.0024 meV per magnetic atom, in place of +0.0029.", "In its projected form, r²SCAN sees the spin density only along the direction that is being tested, so a tilt of the spins away from that direction has no exchange field.", "The finest k-mesh has 6,075 points. The directions' energies are summed on it by tetrahedra, which have no smearing but converge more slowly with the k-mesh. The density, the spin and orbital moments and the elements' shares have a Gaussian smearing of 0.1 eV. The PAW data and the cutoff, of 495 eV, are the defaults of the DFT code.", "The remaining notes are on the crystal's structure and ground state.", "The magnetic order is undecided, since the lowest states are too close to rank with confidence."]}, "run_times": {"this_property": ["r²SCAN single point (9 atoms, 225 k-points, spin-polarised): 21 s on 8 vCPUs (Intel Xeon).", "NumPy and SciPy, dipolar sum over the spin density: 4 s on 8 vCPUs (Intel Xeon).", "r²SCAN single point with force-theorem magnetic anisotropy, continued from the converged state, 2 runs (9 atoms, 225 k-points, spin-polarised): 3.1 min (1,800-point k-mesh for the non-self-consistent bands) and 7.2 min (6,075-point k-mesh for the non-self-consistent bands) on 8 vCPUs (Intel Xeon).", "Together these used 86 vCPU-minutes."]}}